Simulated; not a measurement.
{"property": "migration barrier, by several methods", "host": "SiC", "host_structure": "4H", "defect": "interstitial In", "charge": 1, "unpaired_electrons": 0, "definition": "The highest point of the lowest path that was found on which the guest can travel without end in at least one direction, counted from the defect's lowest form (a form is a relaxed local minimum), at a fixed charge and spin. As for diffusion in equilibrium, the path needn't pass through that form, though a guest that starts there has to get out of it first. The guest may take a host atom's site while that atom stays beside it (within 3.3 Å for the lowest form, unless the path has a lower one, and about 4.7 Å on the way, or 0.3 Å more in the larger cell). It leaves out the energy to form the defect, and any trapping at others. That path is r²SCAN's, for travel within the (0 0 1) plane. A rough first look in r²SCAN tried the charges +3 and +1. This one was taken as the lowest of those over part of the gap. It needn't be the stable one at a given Fermi level.", "in_every_method": "The structures are r²SCAN's, in fixed supercells on the host's r²SCAN lattice, and the other methods' values are at those. A method shares the doubts of those that it builds on. There is no zero-point, thermal or spin–orbit term, and the two functionals have no added dispersion term. The values are for supercells with no spin polarisation, and a state with opposite moments on two parts of the defect can be lower. A charged cell has a uniform background, and no correction, which would nearly cancel in a barrier.", "check_against_measurements": "Only the two functionals were set against measurements of anything like this defect. The search can miss a lower form or path, which no later method would mend, and a measured barrier can include trapping or be along a harder direction.", "methods": [{"method": "r²SCAN", "program": "dft", "how": "Plane-wave PAW DFT, on the host's r²SCAN lattice, with the supercell fixed and all atoms free. Forms were relaxed from many starts and joined by climbing-image elastic bands, in r²SCAN at 420 eV, in 96 sites with one mean-value k-point. The search then went on from its low forms and hops in 400 sites with one mean-value k-point. In all it took 122 relaxations and 106 bands in r²SCAN. r²SCAN's barrier is from single points on the deciding structures, at 520 eV with 2×2×2 k-points. Those runs were made earlier, and aren't among the times below.", "known_error": "It missed 10 loosely measured barriers of interstitials, most in nitrides, by 0.43 eV on average (at worst 1.15 too low).", "barrier_eV": 3.24}, {"method": "HSE06", "program": "dft", "how": "r²SCAN's value, plus the change from r²SCAN to HSE06 in self-consistent single points, in 96 sites at 520 eV with one mean-value k-point.", "known_error": "With its own structures it did about as well as r²SCAN on those.", "barrier_eV": 3.33}, {"method": "RPA+ on r²SCAN's orbitals", "program": "dft", "how": "r²SCAN's value, plus the change from r²SCAN to exact exchange with random-phase correlation and a local short-range correction, evaluated once on r²SCAN's orbitals. That is for the whole cell of 96 sites at 500 eV, without the cores' correlation, at the one k-point (½, ½, 0).", "known_error": "It wasn't checked on this sort of defect, and was no nearer than r²SCAN to other guests' measured barriers. Another k-point moved its change by up to 0.24 eV in a test with a small gap, and by 0.03 or less in four others.", "barrier_eV": 3.3, "each_run_with_its_scf": ["9.6 minutes on 32 vCPUs, with 20 GiB", "10.7 minutes on 32 vCPUs, with 20 GiB"]}, {"method": "RPA+ on HSE06's orbitals", "program": "dft", "how": "HSE06's value, plus the change from HSE06 to exact exchange with random-phase correlation and a local short-range correction, evaluated once on HSE06's orbitals. That is for the whole cell of 96 sites at 500 eV, without the cores' correlation, at the one k-point (½, ½, 0).", "known_error": "It wasn't checked on this sort of defect, and was no nearer than r²SCAN to other guests' measured barriers. Other k-points moved its change by up to 0.05 eV in five hops in Si and Ge.", "doubts": ["Some of these results are doubtful; see the notes after them."], "barrier_eV": 3.3, "each_run_with_its_scf": ["13.4 minutes on 32 vCPUs, with 24 GiB", "12.9 minutes on 32 vCPUs, with 24 GiB"], "notes_on_the_results": {"doubts": ["The program warned of gap_may_close, as given below."]}}, {"method": "CCSD(T) embedded in RPA+", "program": "dft", "how": "The value in RPA+ on HSE06's orbitals, plus the change when coupled cluster with singles, doubles and perturbative triples replaces it for 76 electrons on and around 1 In, 2 Si and 8 C, in the same cell and at the same k-point. It keeps about 8 to 11 virtual natural orbitals for each occupied one, with an MP2 correction for more. The rest of the crystal stays in RPA+.", "known_error": "It wasn't checked on this sort of defect, and was no nearer than r²SCAN to other guests' measured barriers. A larger region or more virtual orbitals moved it by up to 0.03 eV in five simple closed-shell hops.", "doubts": ["Some of these results are doubtful; see the notes after them."], "barrier_eV": 3.32, "each_run_with_its_scf_and_rpa": ["60.6 minutes on 32 vCPUs, with 39 GiB", "64.8 minutes on 32 vCPUs, with 40 GiB"], "notes_on_the_results": {"doubts": ["The program warned of gap_may_close, as given below."]}}], "warnings_in_those_runs": {"gap_may_close": "In an SCF for embedding: The band gap may be spurious or overestimated because this calculation uses exact exchange with too few k-points.", "correlation_precision": "With these settings, the correlated method runs partly below double precision."}, "structures": {"about": "r²SCAN's places in the smaller cell, in Å, of the atoms near the change, at the minimum and then at the saddle, where like atoms are paired by nearness. The saddle needn't lie beside the minimum, so the arrows needn't show a single hop, and an atom's periodic image may be nearer to the guest than the place that is shown. A star marks CCSD(T)'s region.", "unit_cell_ang": [[3.078, 0.0, 0.0], [-1.539, 2.665, 0.0], [0.0, 0.0, 10.077]], "supercell_ang": [[0.0, 0.0, 10.077], [0.0, 10.661, 0.0], [-9.233, -5.33, 0.0]], "atoms": ["In* 0.00 0.00 0.00 → -0.70 -0.17 -2.06", "Si* 1.77 -1.02 -1.35 → 0.55 -0.26 0.02", "Si* -1.35 0.78 -2.77 → -2.30 1.40 -2.55", "C* -1.30 2.55 -3.36 → -1.34 2.67 -3.39", "C* 0.26 -0.15 2.02 → 0.29 -0.16 1.80", "C* -1.57 0.91 -0.94 → -1.74 1.02 -0.81", "C* 1.97 0.77 -0.88 → 1.86 0.75 -0.83", "C* 3.31 -1.91 -0.80 → 3.32 -1.91 -0.84", "C* 0.32 -2.09 -0.88 → 0.29 -1.98 -0.84", "C* -2.86 -0.14 -3.36 → -2.97 -0.15 -3.37", "C* 0.20 -0.11 -3.36 → 0.66 -0.41 -3.50", "Si -2.83 3.43 -2.72 → -2.89 3.59 -2.71", "Si 1.83 0.76 -2.83 → 1.92 0.70 -2.76", "Si 0.26 -1.96 -2.83 → 0.45 -2.15 -2.84", "Si 3.33 -1.92 -2.82 → 3.36 -1.93 -2.73", "Si -4.38 0.74 -2.72 → -4.52 0.72 -2.70", "Si 1.79 -3.02 -0.09 → 1.83 -2.85 -0.20", "Si 3.51 -0.04 -0.09 → 3.38 -0.14 -0.20", "C -4.35 2.52 -3.36 → -4.37 2.53 -3.37", "C 1.80 -2.88 -3.41 → 1.93 -2.96 -3.39", "C 3.40 -0.12 -3.41 → 3.44 -0.16 -3.36", "Si 1.81 -1.04 2.39 → 1.86 -1.07 2.34", "C -2.88 3.47 -0.82 → -2.88 3.52 -0.81", "Si -2.82 -1.91 -2.72 → -2.86 -1.93 -2.73", "Si -1.35 2.57 -0.21 → -1.34 2.65 -0.14", "C -4.44 0.76 -0.82 → -4.51 0.75 -0.81", "Si -2.90 -0.11 -0.21 → -2.99 -0.12 -0.13", "Si -1.31 -1.05 2.41 → -1.29 -1.04 2.34", "Si 0.25 1.66 2.41 → 0.26 1.65 2.35", "C -1.30 -2.83 -3.35 → -1.25 -2.80 -3.35", "C -2.80 -1.89 -0.82 → -2.82 -1.88 -0.82", "Si -1.29 2.54 -5.22 → -1.29 2.54 -5.25", "Si -2.84 -0.15 -5.22 → -2.84 -0.14 -5.25", "Si 1.81 2.54 -0.18 → 1.78 2.52 -0.19", "Si 0.25 3.40 -2.73 → 0.24 3.39 -2.71", "Si 0.24 -0.14 -5.25 → 0.31 -0.18 -5.28", "Si -1.29 -2.83 -0.18 → -1.28 -2.81 -0.19", "C 3.35 -0.14 1.73 → 3.36 -0.14 1.68", "C -2.82 -0.14 1.69 → -2.84 -0.14 1.73", "C -1.28 2.52 1.69 → -1.28 2.54 1.72"]}, "run_times": ["r²SCAN single point, in the DFT code, 2 runs (97 atoms): 7 s each on 16 vCPUs (AMD EPYC).", "HSE06 single point, in the DFT code, 2 runs (97 atoms): 30 to 31 s each on 16 vCPUs (AMD EPYC).", "RPA+ single point on r²SCAN's orbitals, in the DFT code, 2 runs (97 atoms): 577 to 642 s each on 32 vCPUs (AMD EPYC).", "RPA+ single point on HSE06's orbitals, in the DFT code, 2 runs (97 atoms): 774 to 806 s each on 32 vCPUs (AMD EPYC).", "CCSD(T) within RPA+ single point on HSE06's orbitals, in the DFT code, 2 runs (97 atoms): 3,639 to 3,887 s each on 32 vCPUs (AMD EPYC)."]}